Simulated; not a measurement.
{"property": "how strain changes a hop's barrier", "host": "zinc-blende ZnTe", "formula": "ZnTe", "defect": "an interstitial O", "symbol": "O_i", "method": "Plane-wave PAW DFT, in a supercell of 256 sites with one k-point away from Γ, Gaussian smearing of 0.01 eV and no symmetry, at 0 K and without vibrations, dispersion or spin–orbit coupling. The starts are the lowest form and the highest saddle of the lowest path for long-range travel that a search with elastic bands had found in r²SCAN, without strain and with an older build. r²SCAN relaxed the atoms to 0.005 eV/Å without strain, and to 0.01 at each strain of the series. The saddle, to twice those forces, came from a minimum-mode search that tested its curvature and order once but not its ends, and was mostly followed by relaxations across that mode and our own Newton steps along it. HSE06 and PBEsol each moved the atoms again, without strain. Each method has its own lattice and elastic constants, and its cutoff's middle is 570 eV in r²SCAN, 510 eV in HSE06 and 510 eV in PBEsol. Each relaxed cell was searched for lower electronic states. A strained one starts from the unstrained structure and magnetic order, so another form may come lower under strain. Dipoles come from the stress less the perfect supercell's, averaged over the defect's own symmetry. Charged formation energies have Kumagai and Oba's correction, with r²SCAN's static permittivity and its slope in the strain. Their dipoles take the band edge's own slope, in place of the program's estimated offset. A barrier is a plain difference of energies.", "known_error": "This kind missed its check against measurements. The main methods missed five measured migration volumes, all small, by 93% of their mean size on average. Only one was in a host with a gap, germanium, where r²SCAN has the right sign but over twice the size. No saddle's anisotropy was checked. A migration volume can depend on the supercell's size, mostly in oxides and Ge. In r²SCAN a larger supercell changed 13 of 77 migration volumes by over 10% and 0.5 Å³, with a median of 19% among those. Ten of them were among the 32 in oxides, and two among the five in Ge.", "definitions": "Strain and stress are positive in tension. The conventional cell's a lies along x and its b in the plane of x and y, and tensors are listed as xx, yy, zz, yz, xz and xy. The elastic dipole is minus the formation energy's slope in the strain, with the atoms' chemical potentials fixed. The relaxation volume is that energy's slope in the pressure, where 1 Å³ is 6.24 meV/GPa. It's the crystal's change of volume at a fixed number of sites. An atom's listed neighbours are only its nearest, and may leave out bonds that are over about a tenth longer. A charged defect's values depend on where its electrons go, and have the Fermi level tied to the valence band's top unless they name the conduction band. Where a strain splits either edge, dipoles and slopes take its mean. The barrier is the saddle's energy over the lowest form's, which needn't lie beside it, and leaves out the defect's formation. The migration dipole is the saddle's less the mean over the lowest form's orientations, and a positive migration volume means that pressure raises the barrier. Under biaxial strain the crystal is a film on the named plane with a free face, and under uniaxial stress a bar along the named direction with free sides, both by linear elasticity. Slopes are for the printed orientation under each equivalent plane or direction. The series takes at each sign the one that lowers the energy most, as if the defect could turn, and does so for the form and the saddle separately, so it gives the easiest copy of this hop, which needn't be enough for long-range travel. The barrier's slopes hold only while a strain splits the lowest form's orientations by less than kT.", "notes": ["This charge needn't be the stable one at a given Fermi level."], "host_crystal": {"space_group": "F-43m", "a_b_c_Å": {"r²SCAN": [6.114, 6.114, 6.114], "HSE06": [6.146, 6.146, 6.146], "PBEsol": [6.066, 6.066, 6.066]}, "volume_per_atom_Å3": {"r²SCAN": 28.57, "HSE06": 29.02, "PBEsol": 27.9}, "bulk_modulus_GPa": {"r²SCAN": 50, "HSE06": 48, "PBEsol": 50}, "elastic_constants_in_r²SCAN_GPa": {"C11": 72, "C12": 39, "C44": 34}, "band_gap_eV": {"r²SCAN": 1.8, "HSE06": 2.16, "PBEsol": 1.24}, "gap_under_pressure_meV_per_GPa": {"r²SCAN": 100.9, "HSE06": 109.3, "PBEsol": 94.1}}, "lowest_form": {"charge": -2, "net_spin_μB": 0, "structure_in_r²SCAN": {"point_group_within_0.04_Å": "-43m", "in_words": "One O lies between the sites, with 4 Zn at 2.01 Å. The host's other largest moves are Zn by 0.64 Å, Zn by 0.64 Å, Zn by 0.64 Å and Zn by 0.64 Å.", "nearest_atoms_Å": ["O 0.00 0.00 0.00", "Zn -1.16 -1.16 -1.16", "Zn 1.16 1.16 -1.16", "Zn 1.16 -1.16 1.16", "Zn -1.16 1.16 1.16"]}, "Bader_charges_and_volumes_in_r²SCAN": "O -1.29 e and 12.2 Å³; the perfect host's Te -0.61 e and 40.1 Å³; the perfect host's Zn +0.61 e and 17.0 Å³", "elastic_dipole_eV": {"r²SCAN": [3.2, 3.2, 3.2, 0.0, 0.0, 0.0], "HSE06": [3.1, 3.1, 3.1, 0.0, 0.0, 0.0], "PBEsol": [1.7, 1.7, 1.7, 0.0, 0.0, 0.0]}, "relaxation_volume_Å3": {"r²SCAN": 10.2, "HSE06": 10.6, "PBEsol": 5.5}, "relaxation_volume_with_the_Fermi_level_at_the_conduction_band_Å3": {"r²SCAN": -22.1, "HSE06": -24.4, "PBEsol": -24.7}}, "saddle": {"charge": -2, "net_spin_μB": 0, "structure_in_r²SCAN": {"point_group_within_0.04_Å": "m", "in_words": "One O lies between the sites, with 2 Zn at 1.92 Å. One Te has 4 Zn at 2.51 to 2.70 Å and 1 O at 2.84 Å, and lies 0.81 Å from a site of Te, which in the perfect crystal has 4 neighbours at a mean 2.65 Å. The host's other largest moves are Zn by 0.67 Å, Zn by 0.66 Å, Zn by 0.66 Å and Zn by 0.58 Å.", "nearest_atoms_Å": ["Te -1.01 0.71 -0.71", "O 1.01 -0.71 0.71", "Zn 1.01 -1.01 -1.19", "Zn 1.01 1.19 1.01", "Zn -2.50 2.13 -2.13", "Zn -1.52 -1.06 1.06"]}, "Bader_charges_and_volumes_in_r²SCAN": "O -1.24 e and 14.4 Å³; Te -0.63 e and 37.6 Å³", "elastic_dipole_eV": {"r²SCAN": [0.3, -1.5, -1.5, -2.2, 5.7, -5.7], "HSE06": [0.3, -1.5, -1.5, -2.0, 5.4, -5.4], "PBEsol": [-0.8, -2.7, -2.7, -2.3, 5.3, -5.3]}, "relaxation_volume_Å3": {"r²SCAN": -3.0, "HSE06": -3.0, "PBEsol": -6.7}, "relaxation_volume_with_the_Fermi_level_at_the_conduction_band_Å3": {"r²SCAN": -35.3, "HSE06": -38.1, "PBEsol": -36.8}}, "hop": {"largest_moves_between_its_ends": "O by (-1.9, -1.1, 1.1) Å and Te by (-0.3, 0.5, -0.5) Å", "barrier_eV": {"r²SCAN": 1.86, "HSE06": 1.89, "PBEsol": 1.57}, "migration_dipole_eV": {"r²SCAN": [-2.9, -4.7, -4.7, -2.2, 5.7, -5.7], "HSE06": [-2.9, -4.6, -4.6, -2.0, 5.4, -5.4], "PBEsol": [-2.6, -4.5, -4.5, -2.3, 5.3, -5.3]}, "migration_volume_Å3": {"r²SCAN": -13.2, "HSE06": -13.6, "PBEsol": -12.2}, "slopes_of_the_barrier": {"meV_per_%_of_biaxial_strain": {"(0 0 1), (0 1 0)": {"r²SCAN": 25, "HSE06": 25, "PBEsol": 20}, "(1 0 0)": {"r²SCAN": 62, "HSE06": 62, "PBEsol": 61}}, "meV_per_%_of_strain_under_uniaxial_stress": {"[1 1 0], [1 0 -1]": {"r²SCAN": 70, "HSE06": 68, "PBEsol": 64}, "[1 -1 0], [1 0 1]": {"r²SCAN": -45, "HSE06": -43, "PBEsol": -44}, "[0 1 1]": {"r²SCAN": 52, "HSE06": 51, "PBEsol": 53}, "[0 1 -1]": {"r²SCAN": 9, "HSE06": 10, "PBEsol": 7}}}, "classical_rates_with_an_assumed_prefactor_of_1e13_per_s": {"at_400_°C": {"log10_of_hops_per_s": {"r²SCAN": -0.9, "HSE06": -1.1, "PBEsol": 1.3}, "factor_at_1_GPa_of_pressure": {"r²SCAN": 4.1, "HSE06": 4.3, "PBEsol": 3.7}, "range_of_the_methods_in_decades": 2.4}}}, "agreement_of_the_methods": "Each of the defect's volumes and slopes has 3 methods. Of the 11 that aren't close to zero, they agree on every sign, and their range is a median 10% of the largest size.", "series_in_r²SCAN": {"hydrostatic_pressure": {"volume_change_%": [-1.5, 0.0, 1.5], "pressure_GPa": [0.77, 0.0, -0.72], "lowest_form": {"mean_distance_from_O_to_its_4_nearest_Zn_Å": [2.008, 2.007, 2.006]}, "saddle": {"mean_distance_from_O_to_its_2_nearest_Zn_Å": [1.921, 1.921, 1.922]}, "barrier_eV": [1.794, 1.856, 1.917]}, "biaxial_strain_on_(0 0 1)_unless_another_is_named": {"strain_%": [-2.0, -1.0, 0.0, 1.0, 2.0], "stress_GPa": [-1.47, -0.71, 0.0, 0.66, 1.27], "volume_change_per_unit_strain": 0.91, "lowest_form": {"mean_distance_from_O_to_its_4_nearest_Zn_Å": [2.008, 2.008, 2.007, 2.006, 2.006]}, "saddle": {"plane": ["(1 0 0)", "(1 0 0)", null, "(0 0 1)", "(0 0 1)"], "mean_distance_from_O_to_its_2_nearest_Zn_Å": [1.915, 1.918, 1.921, 1.92, 1.916]}, "barrier_eV": [1.699, 1.785, 1.856, 1.875, 1.882]}, "uniaxial_stress_along_[1 1 0]_unless_another_is_named": {"strain_%": [-1.0, 0.0, 1.0], "stress_GPa": [-0.7, 0.0, 0.66], "volume_change_per_unit_strain": 0.45, "lowest_form": {"mean_distance_from_O_to_its_4_nearest_Zn_Å": [2.008, 2.007, 2.007]}, "saddle": {"direction": ["[1 1 0]", null, "[1 -1 0]"], "mean_distance_from_O_to_its_2_nearest_Zn_Å": [1.92, 1.921, 1.916]}, "barrier_eV": [1.786, 1.856, 1.807]}}, "run_times": ["r²SCAN relaxation and search for lower states of the perfect supercell, in the DFT code (256 atoms): 479 s on 32 vCPUs (AMD EPYC).", "r²SCAN relaxation and search for lower states, in the DFT code (257 atoms): 983 s on 32 vCPUs (Intel Xeon).", "r²SCAN relaxations and searches for lower states under strain of the perfect supercell, in the DFT code, 5 runs (256 atoms): 1,371 to 4,077 s each on 32 vCPUs (AMD EPYC 9755, Intel Xeon).", "r²SCAN relaxations and searches for lower states under strain, in the DFT code (257 atoms): 8,915 s on 32 vCPUs (AMD EPYC 9755).", "r²SCAN saddle search and search for lower states, in the DFT code (257 atoms): 10,578 s on 32 vCPUs (Intel Xeon).", "r²SCAN saddle searches and searches for lower states under strain, in the DFT code (257 atoms): 6,366 s on 32 vCPUs (AMD EPYC).", "HSE06 relaxation and search for lower states of the perfect supercell, in the DFT code (256 atoms): 156 s on one H200.", "HSE06 relaxation and search for lower states, in the DFT code (257 atoms): 176 s on one H100.", "HSE06 saddle search and search for lower states, in the DFT code (257 atoms): 190 s on one H100.", "PBEsol relaxation and search for lower states of the perfect supercell, in the DFT code (256 atoms): 416 s on 32 vCPUs (Intel Xeon).", "PBEsol relaxation and search for lower states, in the DFT code (257 atoms): 614 s on 32 vCPUs (AMD EPYC 9755).", "PBEsol saddle search and search for lower states, in the DFT code (257 atoms): 818 s on 32 vCPUs (AMD EPYC 9755)."]}